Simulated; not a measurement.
{"formula": "La4Ni2Au", "space_group": "Cc", "property": "plasma frequency and Fermi velocity", "method": {"name": "r²SCAN", "program": "The DFT code and BoltzTraP2 26.3.1", "known_error": "In our tests on 28 metals, its plasma frequencies missed the measured ones by 13% in the median and were mostly too high, most of all in the magnets Fe and FeSn, at 1.7 and 2.6 times the measured."}, "notes": ["BoltzTraP2 interpolated the bands from 3716 irreducible k-points. The sums over the Fermi surface are at 300 K, without spin–orbit coupling. The plasma frequency is Drude's, unscreened. All electrons are taken to have one mean free path λ, which isn't calculated. Correlations that make electrons heavier are left out."], "structure": {"cell": {"a": 8.672, "b": 14.734, "c": 7.208, "beta": 127.05}, "sites": [["La", "4a", 0, 0.0295, 0], ["La", "4a", 0.0209, 0.4641, 0.8259], ["La", "4a", 0.0651, 0.2745, 0.1676], ["La", "4a", 0.2062, 0.1836, 0.7869], ["Ni", "4a", 0.2653, 0.0895, 0.4403], ["Ni", "4a", 0.3424, 0.3485, 0.1089], ["Au", "4a", 0.2693, 0.3694, 0.6752]], "relaxed_in": "r²SCAN", "starting_structure": "a calculated one from the Alexandria database"}, "values": {"plasma_frequency_eV": 1.73, "rms_fermi_velocity_1e5_m_per_s": 1.86, "resistivity_times_mean_free_path_1e-16_ohm_m2": 33.1, "lowest_plasma_frequency_eV": 1.65, "highest_plasma_frequency_eV": 1.84, "resistivity_times_mean_free_path_along_best_axis_1e-16_ohm_m2": 29.3, "resistivity_times_mean_free_path_along_worst_axis_1e-16_ohm_m2": 36.0}, "ground_state": {"method": "r²SCAN", "program": "dft", "energy_above_hull_meV_per_atom": 37, "magnetic_order": "none"}, "notes_on_the_results": {"notes": ["The plasma frequency is 1.84 eV at 14° from c, 1.69 at 14° from the normal to the bc plane and 1.65 along b, with a root mean square of 1.73. On their own k-mesh, these sums have 0.87 states per eV and atom at the Fermi level.", "The resistivity times λ is 29.3 × 10⁻¹⁶ Ω m² at 11° from c, 34.9 at 11° from the normal to the bc plane and 36.0 along b, with a harmonic mean of 33.1."]}, "run_times": {"this_property": ["r²SCAN single point with band energies, 13 runs (14 atoms, 150 k-points): from 42 s (bands at 173 k-points) to 6.4 min (bands at 929 k-points) on 16 vCPUs, summing to 39 min.", "BoltzTraP2, band interpolation and Boltzmann transport, 4 runs (14 atoms, 10 bands): from 3 s (63 irreducible k-points) to 9 s (1,243 irreducible k-points) on 4 vCPUs (AMD EPYC), summing to 20 s.", "BoltzTraP2, band interpolation and Boltzmann transport (14 atoms, 10 bands, 3,716 irreducible k-points): 46 s on 32 vCPUs (AMD EPYC).", "Together these used 11 vCPU-hours."]}}